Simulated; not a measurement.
{"formula": "SI2O6", "space_group": "C2/c", "property": "point defect", "of": {"defect": "interstitial Li"}, "method": {"name": "HSE06 supercell at one k-point, with the atoms held where r²SCAN+rVV10 left them after a search in PBEsol, and corrected for its size", "program": "VASP 6.6.1, with our DFT code for the band gap and the permittivities, and pydefect 0.10.1 for the correction"}, "notes": ["Charges from +1 to −1 were calculated, in a supercell of 54 atoms whose images lie 9.8 Å apart. There, at one mean-value k-point, away from Γ, VASP relaxed seven defect structures with PBEsol, and then, with r²SCAN+rVV10, the best at each charge that the defect held. A relaxation stops, often at its first step in the second functional, once it is predicted to gain under 4 meV more in the first or 8 meV in the second, and that gain is counted. One that runs out of steps may have up to 50 meV left. The size correction (after Kumagai and Oba) uses a static permittivity of 4 to 47 by axis.", "Only its likeliest places were calculated, so a lower one may have been missed. Only the nearest neighbours are listed, so longer bonds may be left out.", "The remaining notes are on the crystal's structure and ground state.", "The gap in r²SCAN+rVV10 is typically 20 to 30% too narrow, by our tests."], "caution": "Some of these results are doubtful; see the notes after them.", "structure": {"cell": {"a": 15.198, "b": 4.681, "c": 9.826, "beta": 125.14}, "sites": [["S", "4e", 0, 0.1852, 0.25], ["I", "8f", 0.1635, 0.2898, 0.7531], ["O", "8f", 0.0215, 0.3615, 0.1471], ["O", "8f", 0.0947, 0.0025, 0.3686], ["O", "8f", 0.2159, 0.4902, 0.1417]], "relaxed_in": "r²SCAN+rVV10", "starting_structure": "a calculated one from the Materials Project"}, "values": {"host_band_gap_eV": 3.08, "stable_charges": null, "transition_levels": null}, "ground_state": {"method": "r²SCAN+rVV10", "program": "our DFT code", "energy_above_hull_meV_per_atom": 0, "magnetic_order": "none"}, "notes_on_the_results": {"notes": ["VASP then ran HSE06 on three of the defect's structures and on the perfect cell, with the atoms held. Those are the states that were stable in r²SCAN or might become so, and the hybrid hasn't tested any other charge. The valence-band top is the perfect cell's highest level, moved by r²SCAN's step from its k-point to the true top, and the gap of 3.1 eV is HSE06's by our DFT code. These values leave out spin–orbit coupling, which narrows the ground state's gap by 0.10 eV.", "The study in r²SCAN has these doubts. A charge more negative than 0 would be unusual for this defect, and isn't counted. By this method an electron also traps itself in the perfect crystal, by 0.66 eV, so no more than the rest of its depth binds it to the defect. Whether a charge more negative than 0 is stable isn't known, since that turns on an energy that this method can't give. The hybrid ran only on its structures, so a level beside a charge of −1 isn't settled here either.", "As the Fermi level rises through the gap, the defect's charge seems to go from +1 to −1. (+1/−1) isn't settled: at a charge of 0, the study in r²SCAN, with self-interaction taken out, traps its electron, and the hybrid binds it less than that study does, and by under 0.6 eV if at all, on a structure from that study. Whatever that state's energy, the charges +1 and −1 cross 2.53 eV above the valence-band top and 0.55 eV below the conduction-band bottom, so the donor level is at least that deep. The charge of −1 may not be stable at all, since the state at a charge of 0 may lie lower.", "Counting from the valence-band top, the study from r²SCAN+rVV10's energies, in the same gap, has (+1/0) at 2.08 eV; (0/−1) unsettled at 2.80 eV. That study's energy at a charge of 0 isn't plain r²SCAN's, whose self-interaction tends to spread a carrier. The trapped electron's energy is taken from its orbital, as calculated in the same structure without that carrier. Not all of that study's levels are settled.", "At a charge of +1, it has 4 O at 1.92 to 1.97 Å. At a charge of −1, it has 4 O at 1.94 to 2.30 Å, and one O atom has moved 0.9 Å away from it.", "With self-interaction taken out, the study in r²SCAN traps an electron 1.00 eV from the conduction-band bottom, at a charge of 0. Methods can differ by half an eV or more on such a carrier, even on one structure.", "At a charge of −1 at least one starting structure didn't settle, or rearranged the whole cell, and is left out. At a charge of −1 the defect has more electrons than its kind usually holds. The extra electrons may be trapped on the host's atoms beside it, and no run shows whether they would be lower if trapped far away.", "These further numbers aren't settled. A state at a charge of 0 isn't counted, since a carrier is bound less than in r²SCAN with its self-interaction taken out. If it is counted, then by HSE06's own states, at +1, 0 and −1, the metastable (+1/0) lies 0.48 eV below the conduction-band bottom.", "HSE06 often makes so wide a gap too narrow, by a few tenths of an eV or, in the widest, by over 2 eV, so levels may lie further from one edge or both than is given, and one just inside the true gap may be missed."], "on_the_method": {"known_error": "This sort of defect wasn't checked systematically, but donors' levels deeper than 0.1 eV were 0.3 eV from measured ones on average, and anion vacancies' 0.5 eV."}}, "run_times": {"this_property": ["Our DFT code, r²SCAN single point (18 atoms, 40 k-points): 10 s on 4 vCPUs (AMD EPYC).", "Our DFT code, r²SCAN single point (18 atoms, 135 k-points): 12 s on 16 vCPUs (AMD EPYC).", "Our DFT code, r²SCAN single point with band energies (18 atoms, 40 k-points, bands at 86 k-points): 11 s on 16 vCPUs (AMD EPYC).", "Our DFT code, r²SCAN single point with band energies, 2 runs (18 atoms, 40 k-points): 13 s (bands at 18 k-points) and 17 s (bands at 26 k-points) on 4 vCPUs (AMD EPYC).", "Our DFT code, HSE06 single point with band energies (18 atoms, 45 k-points, bands at 5 k-points): 2.6 min on 16 vCPUs (AMD EPYC).", "Our DFT code, r²SCAN single point with band energies (18 atoms, 81 k-points, bands at 4 k-points): 16 s on 4 vCPUs (AMD EPYC).", "Our DFT code, r²SCAN DFPT Γ-point phonons, permittivity and Born charges with their ground state (18 atoms, 60 k-points, further k-points of its own for the field's response): 72 s on 16 vCPUs (AMD EPYC).", "Our DFT code, r²SCAN DFPT Γ-point phonons with their ground state (18 atoms, 225 k-points): 93 s on 16 vCPUs (AMD EPYC).", "pydefect, finite-size charge corrections, 17 runs: 2 to 4 s each on 4 vCPUs, summing to 51 s.", "Its runs, timed or not, include those on the perfect crystal, and the semilocal search for the defect's structures."]}}